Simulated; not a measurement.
{"formula": "Mg2NiPt", "space_group": "Cmmm", "property": "electric field gradients and quadrupole couplings", "method": {"name": "r²SCAN", "program": "our DFT code", "known_error": "These runs use's own PAW data, which differ from the ground state's."}, "notes": ["The gradients are for atoms at rest. Vzz is the tensor's principal value of largest size. A coupling is the size of eQVzz/h, for the isotope's tabulated quadrupole moment Q (Stone, IAEA, INDC(NDS)-0833, 2021).", "Spin–orbit coupling is left out, which can move the gradients at and beside Pt. In our tests it moved some heavy elements' by next to nothing, and Bi's in Bi₂Se₃ by over half.", "We haven't compared a gradient at Pt with measurement, so the known error doesn't cover it."], "caution": "Some of these results are doubtful; see the notes after them.", "values": {"sites": {"Mg": {"Vzz_1e21_V_per_m2": -0.87, "asymmetry": 0.58, "isotope": "25Mg", "quadrupole_coupling_size_MHz": 4.18, "highest_NQR_line_MHz": 1.19}, "Ni": {"Vzz_1e21_V_per_m2": 0.99, "asymmetry": 0.67, "isotope": "61Ni", "quadrupole_coupling_size_MHz": 3.9, "highest_NQR_line_MHz": 2.09}, "Pt": {"Vzz_1e21_V_per_m2": 12.9, "asymmetry": 0.21, "Vzz_axis": "along b"}}}, "structure": {"cell": {"a": 5.903, "b": 6.68, "c": 2.974}, "sites": [["Mg", "4e", 0.25, 0.25, 0], ["Ni", "2c", 0.5, 0, 0.5], ["Pt", "2d", 0, 0, 0.5]], "relaxed_in": "r²SCAN", "starting_structure": "a calculated one from the Alexandria database"}, "ground_state": {"method": "r²SCAN", "program": "our DFT code", "energy_above_hull_meV_per_atom": 72, "magnetic_order": "none"}, "notes_on_the_results": {"notes": ["By Löwdin's projections in our DFT code, Pt's d orbitals hold 9.42 electrons, and dxy + dx²−y² − (dxz + dyz)/2 − dz² is −0.05, with z along the axis of Vzz. These counts move charge from anions to cations, so they compare only between sites with like neighbours, and to about 0.03 electron. A positive imbalance makes Vzz more positive, but uneven p orbitals, which aren't counted, often outweigh it.", "The gradient at Pt is what is left of large parts that cancel.", "The gradient at Ni is less sure than the known error says. In our repeats of gradients over 0.3 × 10²¹ V/m² that passed our other checks, our DFT code's and VASP's sizes differed by over a quarter at 17 of 48 sites of Ni, against 4% of the sites of most other elements.", "At Mg and Ni, a coarser mesh of k-points may change the gradient by up to a quarter, or by 0.04 × 10²¹ V/m² where it is small.", "The remaining notes are on the crystal's structure and ground state.", "Another structure of this formula, one built by analogy with a form of Mg₂PdPt, in space group Fm-3m, lies 25 meV per atom below the crystal."]}, "run_times": {"this_property": ["Our DFT code, r²SCAN single point with electric field gradients (4 atoms, 17,328 k-points): 3.4 min on 4 vCPUs (Intel Xeon).", "Our DFT code, r²SCAN single point with electric field gradients on a coarser k-mesh as a check (4 atoms, 6,804 k-points): 44 s on 4 vCPUs (Intel Xeon).", "Our DFT code, r²SCAN single point (4 atoms, 3,718 k-points): 52 s on 4 vCPUs (Intel Xeon).", "Together these used 20 vCPU-minutes."]}}